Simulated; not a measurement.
{"formula": "CdGeP2", "space_group": "I-42d", "property": "point defect", "of": {"defect": "C on P's site"}, "method": {"name": "r²SCAN supercell at one k-point, searched from several starting structures in PBEsol, corrected for its size, and set against HSE06's band edges", "program": "VASP 6.6.1, with our DFT code for the band edges and the permittivity, and pydefect 0.10.1 for the correction", "known_error": "Twenty-four acceptors' levels were 0.26 eV from measured ones on average, and mostly too deep; formation energies were 0.5 eV off for Schottky and Frenkel pairs, nearly all in halides, and a like calculation of neutral oxygen vacancies was 0.8 eV off."}, "notes": ["Charges from +1 to −1 were calculated, in a supercell of 48 atoms whose images lie 10.6 Å apart. There, at one mean-value k-point, away from Γ, VASP relaxed eight defect structures with PBEsol, and then, with r²SCAN, the best at each charge that the defect held. A relaxation stops, often at its first step in the second functional, once it is predicted to gain under 4 meV more in the first or 8 meV in the second, and that gain is counted. One that runs out of steps may have up to 50 meV left. The size correction (after Kumagai and Oba) uses a static permittivity of 13.2 to 13.3 by axis.", "Only the nearest neighbours are listed, so longer bonds may be left out.", "The remaining notes are on the crystal's structure and ground state.", "The gap in r²SCAN is typically 20 to 30% too narrow, by our tests."], "caution": "Some of these results are doubtful; see the notes after them.", "values": {"host_band_gap_eV": 1.67, "stable_charges": [0, -1], "transition_levels": [{"charges": "0/-1", "above_valence_band_eV": 0.02, "below_conduction_band_eV": 1.65, "kind": "shallow acceptor"}], "formation_energy_with_fermi_level_at_valence_band_top_eV": {"0": 3.03, "-1": 3.05}, "formation_energy_with_fermi_level_in_mid_gap_eV": 2.22, "growth_for_these_energies": {"favours_the_defect": "most", "chemical_potentials_from_elements_at_0_K_eV": {"C": 0.0, "P": -0.32}, "in_equilibrium_with": ["elemental C", "elemental Ge", "solid Cd₃P₂ from the Materials Project"]}}, "structure": {"cell": {"a": 5.76, "c": 10.828}, "sites": [["Cd", "4a", 0, 0, 0], ["Ge", "4b", 0, 0, 0.5], ["P", "8d", 0.2834, 0.25, 0.125]], "relaxed_in": "r²SCAN", "starting_structure": "a measured one from the Crystallography Open Database"}, "ground_state": {"method": "r²SCAN", "program": "our DFT code", "energy_above_hull_meV_per_atom": 0, "magnetic_order": "none"}, "notes_on_the_results": {"notes": ["Aligned by the mean electrostatic potential, HSE06's valence-band top lies 0.26 eV below r²SCAN's, and its conduction-band bottom 0.15 eV above r²SCAN's, whose gap is 1.26 eV with the supercell's settings. Unless it is said below, a deep level stays put while those edges move, so its depth changes by that edge's shift.", "The level (0/−1) is shallow: no deeper state of its hole was found by a search that began in PBEsol, and a hydrogen-like model with a calculated band mass of 0.31 free-electron masses binds it by roughly 0.024 eV.", "At a charge of −1, it has 2 Ge at 1.96 Å and 2 Cd at 2.28 Å, where P had 2 Ge at 2.34 Å and 2 Cd at 2.56 Å.", "With the Fermi level at the valence-band top, the formation energy is 4.06 eV at a charge of +1. By these runs that charge is never stable, and in a larger cell the defect may not keep it."]}, "run_times": {"this_property": ["Our DFT code, r²SCAN single point (8 atoms, 75 k-points): 7 s on 4 vCPUs (Intel Xeon).", "Our DFT code, HSE06 single point with band energies (8 atoms, 75 k-points, bands at 3 k-points): 31 s on 16 vCPUs (AMD EPYC).", "Our DFT code, r²SCAN single point with band energies (8 atoms, 5×5×5 k-mesh, bands at 4 k-points): 11 s on 4 vCPUs (Intel Xeon).", "Our DFT code, r²SCAN DFPT Γ-point phonons, permittivity and Born charges with their ground state (8 atoms, 147 k-points, 256-point k-mesh for the field's response in a reduced basis): 2.2 min on 16 vCPUs (AMD EPYC).", "Our DFT code, r²SCAN DFPT permittivity and Born charges with their ground state (8 atoms, 600 k-points, 1,152-point non-uniform k-mesh for the field's response in a reduced basis): 15 min on 16 vCPUs (Intel Xeon).", "pydefect, finite-size charge corrections, 8 runs: 1 to 3 s each on 4 vCPUs, summing to 17 s.", "Its runs, timed or not, include those on the perfect crystal, and any on an element, but not those behind its hull of competing phases."]}}